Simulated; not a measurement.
{"formula": "NaMg4Pd5", "space_group": "P4/mmm", "property": "relaxed structure and formation energy", "method": {"name": "r²SCAN", "program": "dft", "known_error": "On alloys and other crystals with few anions or none in our tests, it missed measured formation enthalpies by 0.05 eV per atom and volumes by 1.5% on average. Its competing phases and elements may have used any of our builds. Put on one zero, their energies agreed within 0.13 meV per atom in nine of ten, but about one magnetic run in fifty ended in another state."}, "notes": ["A learned potential took the relaxation's first steps, and DFT finished it. No distortion of lower symmetry was looked for, except any that an order of spins or orbitals brings, so the crystal may be unstable against one.", "The hull is built from a list of measured and predicted phases of these elements, in the same method. Most of those were relaxed by a learned potential and then loosely by DFT, which in a few left the potential's cell as it was.", "In our tests the cohesive energies of 22 transition metals missed by 0.4 eV per atom on average, and a compound carries its elements' errors in proportion.", "The states at the Fermi level are averaged over about 0.1 eV.", "A label such as Mg1 counts that element's sites, in the structure's order.", "The formation energy is relative to bcc Na, hcp Mg and fcc Pd (ferromagnetic in r²SCAN, unlike the real metal; the moments lower that metal by about 10 meV per Pd atom).", "Our list of phases has no other structure of this formula, so none was compared."], "structure": {"cell": {"a": 3.05, "c": 17.471}, "sites": [["Na", "1a", 0, 0, 0], ["Mg", "2g", 0, 0, 0.2105], ["Mg", "2g", 0, 0, 0.4037], ["Pd", "1d", 0.5, 0.5, 0.5], ["Pd", "2h", 0.5, 0.5, 0.121], ["Pd", "2h", 0.5, 0.5, 0.3085]], "relaxed_in": "r²SCAN", "before_relaxation": {"source": "a calculated one from the Alexandria database", "space_group": "P4/mmm", "cell": {"a": 3.054, "c": 17.93}, "sites": [["Na", "1a", 0, 0, 0], ["Mg", "2g", 0, 0, 0.2102], ["Mg", "2g", 0, 0, 0.4034], ["Pd", "1d", 0.5, 0.5, 0.5], ["Pd", "2h", 0.5, 0.5, 0.1207], ["Pd", "2h", 0.5, 0.5, 0.3075]]}}, "values": {"formation_energy_eV_per_atom": -0.594, "energy_above_hull_meV_per_atom": 19, "cohesive_energy_eV_per_atom": 3.44, "band_gap_eV": 0.0, "states_at_fermi_level_per_eV_per_atom": 0.26, "unenhanced_sommerfeld_coefficient_mJ_per_K2_per_mol_of_atoms": 0.61, "density_g_per_cm3": 6.66, "volume_Å3_per_atom": 16.25, "magnetic_order": "none", "dimensions_of_bonding": 3, "is_polar": false, "nearest_neighbours_Å": {"Mg–Pd": 2.66, "Na–Pd": 3.02}, "neighbours": {"Na": "8 Pd at 3.02 Å and 4 Na at 3.05 Å [cuboctahedron]", "Mg1": "8 Pd (4 at 2.66 and 4 at 2.75 Å) and 4 Mg at 3.05 Å", "Mg2": "8 Pd (4 at 2.72 and 4 at 2.74 Å) and 4 Mg at 3.05 Å", "Pd1": "8 Mg at 2.74 Å and 4 Pd at 3.05 Å", "Pd2": "4 Mg at 2.66 Å, 4 Na at 3.02 Å and 4 Pd at 3.05 Å", "Pd3": "8 Mg (4 at 2.72 and 4 at 2.75 Å) and 4 Pd at 3.05 Å"}, "shortest_distances_of_other_pairs_Å": {"Na–Mg": 3.68}, "lowest_mixture_of_other_formulas": [{"formula": "Mg2Pd3", "space_group": "C2/m", "share_of_atoms": 0.5, "formation_energy_eV_per_atom": -0.652, "structure_is_by_analogy": true}, {"formula": "MgPd", "space_group": "Pm-3m", "share_of_atoms": 0.4, "formation_energy_eV_per_atom": -0.717, "structure_is_from": "the Materials Project"}, {"formula": "Na", "share_of_atoms": 0.1}], "energy_above_that_mixture_meV_per_atom": 19}, "notes_on_the_results": {"notes": ["The relaxed crystal is itself among the listed phases, one from Alexandria.", "No lower state came from starting with parallel spins."]}, "run_times": {"relaxation_and_ground_state": ["The learned potential PET-MAD, first guess at the structure, which DFT may not use (10 atoms): 16 s on 4 vCPUs (Intel Xeon).", "r²SCAN single point, 5 runs (10 atoms): from 9 s (196 k-points, light settings) to 16 s (196 k-points, spin-polarised, light settings) on 4 vCPUs (Intel Xeon), summing to 71 s.", "r²SCAN relaxation, 2 runs (10 atoms): 11 s (288 k-points, 7 steps) and 17 s (512 k-points, 6 steps) on 16 vCPUs (Intel Xeon).", "r²SCAN single point with band energies (10 atoms, 324 k-points, bands at 162 k-points): 15 s on 16 vCPUs (Intel Xeon).", "Together these used 17 vCPU-minutes."]}}